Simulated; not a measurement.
{"formula": "Ca2PtSnO6", "space_group": "P2_1/c", "property": "point defect", "of": {"defect": "Al on Sn's site"}, "method": {"name": "HSE06 supercell at one k-point, with the atoms held where r²SCAN left them after a search in PBEsol, and corrected for its size", "program": "VASP 6.6.1, with our DFT code for the band gap and the permittivities, and pydefect 0.10.1 for the correction", "known_error": "Only two deep acceptors' levels were checked, which were 0.06 and 0.13 eV deeper than measured; it binds localised holes less deeply than our study in r²SCAN, by up to 2 eV in the widest gaps."}, "notes": ["Charges from +1 to −1 were calculated, in a supercell of 80 atoms whose images lie 10.9 Å apart. There, at one mean-value k-point, away from Γ, VASP relaxed ten defect structures with PBEsol, and then, with r²SCAN, the best at each charge that the defect held. A relaxation stops, often at its first step in the second functional, once it is predicted to gain under 4 meV more in the first or 8 meV in the second, and that gain is counted. One that runs out of steps may have up to 50 meV left. The size correction (after Kumagai and Oba) uses a static permittivity of 12.8 to 15.7 by axis.", "Only the nearest neighbours are listed, so longer bonds may be left out.", "In such a compound of Pt, HSE06's gap may be too wide as well as too narrow, and the levels' depths err with it.", "The remaining notes are on the crystal's structure and ground state.", "In our tests on compounds of Rh, Ir, Pd, Pt or Au with oxygen or a halogen, the gap in r²SCAN was typically 30 to 50% narrower than HSE06's, which may itself be too wide."], "values": {"host_band_gap_eV": 2.76, "stable_charges": [0, -1], "further_charges_may_be_stable": true, "transition_levels": [{"charges": "0/-1", "above_valence_band_eV": 0.32, "below_conduction_band_eV": 2.44}]}, "structure": {"cell": {"a": 5.456, "b": 5.64, "c": 9.451, "beta": 124.56}, "sites": [["Ca", "4e", 0.2319, 0.0589, 0.7487], ["Pt", "2a", 0, 0, 0], ["Sn", "2d", 0.5, 0, 0.5], ["O", "4e", 0.1398, 0.2014, 0.4462], ["O", "4e", 0.245, 0.6999, 0.4441], ["O", "4e", 0.3537, 0.0382, 0.2471]], "relaxed_in": "r²SCAN", "starting_structure": "a calculated one from the Alexandria database"}, "ground_state": {"method": "r²SCAN", "program": "our DFT code", "energy_above_hull_meV_per_atom": 37, "magnetic_order": "none"}, "notes_on_the_results": {"notes": ["VASP then ran HSE06 on three of the defect's structures and on the perfect cell, with the atoms held. Those are the states that were stable in r²SCAN or might become so, and the hybrid hasn't tested any other charge. The valence-band top is the perfect cell's highest level, moved by r²SCAN's step from its k-point to the true top, and the gap of 2.8 eV is HSE06's by our DFT code. These values leave out spin–orbit coupling, which narrows the ground state's gap by 0.09 eV.", "As the Fermi level rises through the gap, the defect's charge goes from 0 to −1. (0/−1) lies 0.32 eV above the valence-band top and 2.44 eV below the conduction-band bottom. No positive state was found to be stable in the gap (but no starting structure put a second hole into the first one's distortion).", "Counting from the valence-band top, the study from r²SCAN's energies, in the same gap, has (0/−1) at 0.44 eV. That study's energy at a charge of 0 isn't plain r²SCAN's, whose self-interaction tends to spread a carrier. The trapped hole's energy is taken from its orbital, as calculated in the same structure without that carrier.", "At a charge of −1, it has 6 O at 1.93 to 1.97 Å, where Sn had 6 O at 2.06 Å. At a charge of 0, with one unpaired electron and 52% of the atoms' spin on one Pt and one O, it has 6 O at 1.89 to 2.03 Å, where Sn had 6 O at 2.06 Å.", "With self-interaction taken out, the study in r²SCAN traps a hole 0.44 eV from the valence-band top, at a charge of 0. Methods can differ by half an eV or more on such a carrier, even on one structure."]}, "run_times": {"this_property": ["Our DFT code, r²SCAN single point (20 atoms, 36 k-points): 11 s on 4 vCPUs (AMD EPYC).", "Our DFT code, HSE06 single point with band energies (20 atoms, 40 k-points, bands at 2 k-points): 87 s on 16 vCPUs (AMD EPYC).", "Our DFT code, r²SCAN single point with band energies (20 atoms, 72 k-points, bands at 4 k-points): 14 s on 4 vCPUs (AMD EPYC).", "Our DFT code, r²SCAN DFPT Γ-point phonons, permittivity and Born charges with their ground state (20 atoms, 72 k-points, further k-points of its own for the field's response): 91 s on 16 vCPUs (AMD EPYC).", "pydefect, finite-size charge corrections, 17 runs: 2 to 3 s each on 4 vCPUs (AMD EPYC), summing to 41 s.", "Its runs, timed or not, include those on the perfect crystal, and the semilocal search for the defect's structures."]}}